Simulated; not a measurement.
{"material": "amorphous SiO₂/largely crystalline HfO₂ with an oxide layer of 75% V and 25% Ta", "family": "dipole layers between amorphous silica and largely crystalline hafnia", "design": {"dopant": "Ta", "codopant": "V", "share": 75}, "added_cations_1e14_per_cm2": {"Ta": 1.81, "V": 5.44}, "method": "Learned potentials made this structure. NEP89 quenched the two films, and PET-MAD relaxed them, and then, with every mass set to 25 u, melted the middle of the stack at 5000 K, held it at 3200 K for 4.5 ps, cooled it to 1400 K in 9 ps and then to 100 K, and relaxed it. r²SCAN at 500 eV (PAW, Γ point, dipole correction) then relaxed it for up to 12 steps, towards 0.12 eV/Å. Atoms tagged 0 stayed where the potentials put them, and those tagged 2 moved as one body. The undoped stacks' and crystalline oxides' values were calculated beforehand in the DFT code, with the same PAW files. A threshold shift is the vacuum step of a blank, which is the same stack with a layer of HfO₂, less this stack's.", "check_against_measurements": "This method missed its check: for six elements, differences between mean shifts were 0.32 V off, where 0.25 was allowed and predicting no change gives 0.44. That supports a large change's direction, and not its size. The other quantities are unchecked. No measured shift was compared for V.", "limits": "There is no silicon channel, gate metal or fixed charge, and the layer was put at the interface by hand. The potentials have no explicit long-range electrostatics. PET-MAD's energies favour large dipoles more than r²SCAN's do, so it probably exaggerates differences between layers. The slab's free faces can set its gap. The melt's height is fixed by an assumed volume for each oxide, which the added thickness mostly repeats.", "note": "This is one small glass. Its step scatters from glass to glass by 0.6 to 1.2 V, depending on the layer, so only the mean of many is a prediction. A state's shares are as the DFT code divides it among the atoms, and another division would give other shares.", "zero_of_the_shifts": "The blank only adds HfO₂ to HfO₂, which should shift nothing, yet its vacuum step lies 0.26 ± 0.05 V from that of the stack with no layer, for an unknown cause. So the zero of these shifts is unsure by about that much, and those from the blank were mostly more negative than the measured ones.", "threshold_shift_of_all_cells_V": {"mean": -0.383, "standard_error": 0.068, "cells": 124, "mean_from_the_stack_with_no_layer": -0.123}, "r2SCAN": {"vacuum_step_hafnia_less_silica_eV": -1.4, "slab_gap_eV": 1.931, "highest_filled_state_shares": {"Si": 0.0, "O": 0.94, "Hf": 0.05, "V": 0.0, "Ta": 0.0}, "lowest_empty_state_shares": {"Si": 0.0, "O": 0.27, "Hf": 0.01, "V": 0.71, "Ta": 0.0}, "threshold_shift_V": 0.24, "largest_force_left_eV_per_angstrom": 0.283, "dopants": {"Ta": {"effective_coordination_number": 5.03, "oxygen_bond_angstrom": 1.951, "share_of_its_oxygens_on_Si": 0.08, "share_of_its_oxygens_on_Hf": 0.92}, "V": {"effective_coordination_number": 3.97, "oxygen_bond_angstrom": 1.731, "share_of_its_oxygens_on_Si": 0.13, "share_of_its_oxygens_on_Hf": 0.74}}, "Si_O_Si_bridges": 45, "oxygens_on_one_Si": 6, "O_O_bonds": 0}, "structure_from_the_learned_potentials": {"cell_angstrom": [10.5, 10.5, 30.0], "elements": "Si Si O O Si O Si O Si Si O O O O O O Si O O Si O O Si O O O O O Si O O O O Si O O Si Si O O Si O Si Si O O Si Si O O O O O O Si O O O O O O O Si O O Si O Si Si O O Si O O O O O O Hf O Hf O O O Hf O O O O O O O Hf O O Hf O O O Hf O Hf Hf Hf Hf O Hf O Hf Hf O Hf O O O O O Hf O O Hf Hf O O Hf Hf O O O O O O O O O Hf Hf O O O Hf O Hf Hf V O O O Ta O O O O O O O O V O V O O O V O O O O O V Ta V", "tags": "0101000011100001110111100100111111100110000111000101011000111001111011102221111221112111112212221111212212212112212121122121211112111222112111121111111111111111111111111111", "positions_angstrom": [[4.026, 0.804, 6.01], [8.285, 4.844, 10.696], [7.85, 9.579, 5.164], [8.069, 6.032, 9.589], [6.425, 9.243, 5.922], [7.815, 1.216, 8.378], [9.622, 6.257, 5.839], [5.628, 2.714, 8.657], [4.971, 7.857, 10.853], [1.794, 3.229, 10.046], [1.728, 5.55, 11.612], [0.784, 2.546, 5.319], [5.471, 4.987, 5.37], [0.204, 5.222, 5.139], [9.85, 6.064, 7.458], [5.904, 7.657, 9.525], [7.006, 2.271, 9.456], [1.919, 9.779, 9.244], [6.724, 6.075, 7.431], [6.569, 6.27, 9.009], [0.498, 4.085, 9.487], [3.306, 3.859, 9.895], [0.614, 4.475, 12.091], [9.876, 7.841, 5.492], [8.093, 5.905, 5.33], [4.48, 9.384, 11.144], [2.8, 4.302, 5.258], [1.184, 4.244, 7.332], [7.388, 6.89, 12.447], [6.495, 1.928, 11.002], [1.439, 6.392, 9.055], [1.994, 1.828, 9.306], [5.325, 1.983, 18.356], [4.628, 3.99, 8.959], [5.589, 5.111, 9.597], [3.598, 0.368, 7.543], [8.024, 10.09, 8.287], [2.071, 6.686, 10.545], [5.885, 7.458, 12.13], [4.524, 2.376, 5.854], [1.084, 0.961, 5.622], [5.212, 10.276, 5.538], [9.383, 9.387, 5.734], [8.776, 9.362, 11.175], [9.702, 4.848, 11.41], [4.198, 1.404, 11.984], [1.238, 4.073, 5.72], [2.177, 0.593, 8.332], [4.113, 4.438, 7.511], [4.979, 0.436, 16.136], [6.049, 7.687, 5.523], [3.664, 6.945, 10.566], [2.629, 0.649, 5.141], [7.972, 9.549, 9.793], [5.576, 2.158, 12.363], [6.734, 9.429, 7.524], [9.28, 9.691, 7.339], [1.032, 0.646, 7.21], [8.028, 3.486, 9.822], [1.291, 3.06, 11.58], [1.362, 8.003, 11.112], [10.432, 10.447, 5.041], [4.257, 4.004, 5.953], [8.366, 10.418, 12.356], [7.321, 5.346, 11.904], [1.298, 9.546, 10.72], [10.243, 9.901, 10.798], [0.467, 5.274, 8.352], [3.685, 10.391, 12.152], [8.488, 7.867, 11.685], [2.115, 10.405, 11.807], [6.55, 6.152, 5.837], [5.353, 9.654, 24.147], [7.818, 8.234, 22.805], [2.803, 9.777, 24.261], [8.701, 2.468, 13.8], [6.142, 8.923, 14.557], [3.861, 9.997, 13.717], [1.137, 4.395, 15.42], [10.326, 9.805, 24.304], [9.654, 1.231, 23.951], [2.286, 3.006, 16.404], [0.084, 8.298, 22.212], [5.704, 8.555, 16.991], [9.421, 4.568, 23.818], [4.99, 7.399, 19.24], [8.794, 2.667, 20.743], [4.0, 5.118, 16.665], [2.395, 6.414, 20.589], [0.129, 4.542, 22.192], [2.914, 6.435, 24.188], [7.842, 4.382, 22.634], [3.114, 1.104, 20.11], [0.418, 2.894, 24.097], [8.287, 6.26, 24.279], [6.574, 9.839, 22.578], [0.041, 4.91, 19.476], [3.842, 2.886, 20.643], [5.129, 5.03, 22.138], [7.078, 7.426, 15.671], [5.382, 1.178, 22.342], [3.374, 8.302, 20.242], [4.058, 8.117, 23.699], [1.747, 2.89, 22.572], [3.788, 3.368, 17.712], [2.57, 8.144, 22.285], [1.459, 9.84, 22.654], [5.034, 8.277, 21.911], [4.109, 0.931, 23.952], [10.087, 1.394, 20.165], [0.051, 7.56, 19.215], [9.48, 7.91, 23.856], [0.227, 6.32, 24.16], [0.085, 2.55, 15.749], [2.648, 4.682, 22.344], [10.474, 0.819, 22.205], [5.635, 1.621, 24.959], [3.877, 4.809, 20.474], [2.572, 1.59, 18.291], [8.505, 2.84, 24.66], [6.784, 6.209, 22.761], [8.926, 4.682, 20.595], [7.893, 0.75, 23.23], [7.282, 9.65, 20.646], [4.177, 4.818, 23.853], [4.283, 7.048, 17.181], [2.679, 7.604, 18.37], [1.116, 5.833, 16.85], [4.451, 10.01, 19.654], [3.334, 2.895, 24.022], [6.906, 5.802, 20.668], [2.64, 4.635, 18.84], [6.41, 6.197, 17.219], [5.406, 6.647, 24.135], [2.588, 1.026, 22.43], [1.541, 6.344, 22.59], [9.065, 10.108, 17.157], [1.988, 9.883, 20.568], [5.866, 4.173, 24.639], [1.336, 2.265, 20.621], [9.071, 8.235, 20.343], [5.308, 6.326, 14.892], [6.224, 9.159, 18.954], [6.695, 2.688, 23.72], [6.728, 5.727, 18.906], [3.551, 8.329, 15.746], [8.022, 4.716, 18.701], [6.324, 1.266, 13.566], [1.208, 6.141, 18.684], [7.632, 2.439, 16.594], [7.136, 0.152, 17.747], [9.532, 10.108, 19.245], [9.373, 4.729, 15.875], [2.963, 4.622, 14.4], [8.634, 8.358, 16.569], [0.356, 4.519, 13.645], [8.43, 0.212, 15.191], [6.07, 1.593, 16.927], [7.869, 6.905, 13.966], [0.939, 1.756, 17.024], [5.237, 3.571, 13.065], [7.004, 4.303, 14.913], [10.341, 2.093, 18.273], [4.68, 9.47, 15.168], [0.538, 0.13, 16.686], [5.258, 4.636, 19.002], [9.076, 6.523, 21.467], [7.643, 7.628, 19.083], [5.106, 2.972, 16.05], [8.372, 3.534, 15.353], [4.773, 4.553, 14.767], [8.023, 0.91, 13.735]]}, "structure_after_r2SCAN": {"cell_angstrom": [10.5, 10.5, 30.0], "elements": "Si Si O O Si O Si O Si Si O O O O O O Si O O Si O O Si O O O O O Si O O O O Si O O Si Si O O Si O Si Si O O Si Si O O O O O O Si O O O O O O O Si O O Si O Si Si O O Si O O O O O O Hf O Hf O O O Hf O O O O O O O Hf O O Hf O O O Hf O Hf Hf Hf Hf O Hf O Hf Hf O Hf O O O O O Hf O O Hf Hf O O Hf Hf O O O O O O O O O Hf Hf O O O Hf O Hf Hf V O O O Ta O O O O O O O O V O V O O O V O O O O O V Ta V", "tags": "0101000011100001110111100100111111100110000111000101011000111001111011102221111221112111112212221111212212212112212121122121211112111222112111121111111111111111111111111111", "positions_angstrom": [[4.026, 0.804, 6.01], [8.288, 4.75, 10.712], [7.85, 9.579, 5.164], [8.105, 5.923, 9.577], [6.425, 9.243, 5.922], [7.815, 1.216, 8.378], [9.622, 6.257, 5.839], [5.628, 2.714, 8.657], [4.955, 7.737, 10.854], [1.769, 3.224, 10.027], [1.661, 5.503, 11.682], [0.784, 2.546, 5.319], [5.471, 4.987, 5.37], [0.204, 5.222, 5.139], [9.85, 6.064, 7.458], [5.932, 7.595, 9.551], [6.982, 2.208, 9.455], [1.966, 9.77, 9.245], [6.724, 6.075, 7.431], [6.599, 6.214, 9.014], [0.459, 4.087, 9.491], [3.283, 3.861, 9.885], [0.6, 4.367, 12.151], [9.876, 7.841, 5.492], [8.093, 5.905, 5.33], [4.401, 9.242, 11.14], [2.8, 4.302, 5.258], [1.184, 4.244, 7.332], [7.356, 6.784, 12.421], [6.485, 1.722, 10.966], [1.436, 6.362, 9.094], [1.979, 1.834, 9.284], [5.311, 1.352, 18.368], [4.617, 3.978, 8.958], [5.604, 5.07, 9.597], [3.598, 0.368, 7.543], [8.024, 10.09, 8.287], [2.082, 6.595, 10.589], [5.856, 7.361, 12.144], [4.524, 2.376, 5.854], [1.084, 0.961, 5.622], [5.212, 10.276, 5.538], [9.383, 9.387, 5.734], [8.798, 9.244, 11.129], [9.663, 4.726, 11.511], [4.2, 1.21, 12.07], [1.238, 4.073, 5.72], [2.177, 0.593, 8.332], [4.113, 4.438, 7.511], [5.111, -0.048, 16.12], [6.049, 7.687, 5.523], [3.685, 6.773, 10.574], [2.629, 0.649, 5.141], [7.946, 9.541, 9.798], [5.646, 1.841, 12.37], [6.734, 9.429, 7.524], [9.28, 9.691, 7.339], [1.032, 0.646, 7.21], [8.012, 3.383, 9.884], [1.288, 2.999, 11.556], [1.474, 7.958, 11.152], [10.432, 10.447, 5.041], [4.257, 4.004, 5.953], [8.554, 10.272, 12.39], [7.261, 5.256, 11.852], [1.329, 9.476, 10.698], [10.255, 9.721, 10.671], [0.467, 5.274, 8.352], [3.631, 10.213, 12.198], [8.448, 7.767, 11.652], [2.067, 10.353, 11.832], [6.55, 6.152, 5.837], [5.206, 8.762, 24.151], [7.671, 7.342, 22.809], [2.656, 8.885, 24.265], [8.56, 2.193, 13.948], [6.0, 8.363, 14.614], [3.782, 9.676, 13.727], [1.177, 3.687, 15.406], [10.179, 8.913, 24.308], [9.507, 0.339, 23.955], [2.322, 2.217, 16.324], [-0.054, 7.426, 22.221], [5.721, 7.927, 17.046], [9.274, 3.676, 23.822], [4.927, 6.715, 19.222], [8.653, 1.828, 20.659], [3.821, 4.514, 16.717], [2.308, 5.543, 20.594], [-0.013, 3.633, 22.197], [2.767, 5.543, 24.192], [7.696, 3.491, 22.638], [2.982, 0.265, 20.071], [0.271, 2.002, 24.101], [8.14, 5.368, 24.282], [6.427, 8.947, 22.582], [-0.07, 4.055, 19.469], [3.719, 1.992, 20.704], [4.995, 4.117, 22.151], [6.984, 6.768, 15.681], [5.235, 0.286, 22.346], [3.271, 7.48, 20.246], [3.91, 7.225, 23.703], [1.6, 1.998, 22.576], [3.771, 2.661, 17.625], [2.423, 7.252, 22.289], [1.312, 8.948, 22.658], [4.893, 7.414, 21.918], [3.962, 0.039, 23.956], [9.954, 0.546, 20.134], [-0.017, 6.686, 19.291], [9.333, 7.018, 23.86], [0.08, 5.428, 24.164], [0.15, 1.828, 15.697], [2.501, 3.79, 22.348], [10.309, -0.057, 22.19], [5.488, 0.729, 24.963], [3.739, 3.905, 20.496], [2.516, 0.799, 18.237], [8.358, 1.948, 24.664], [6.636, 5.317, 22.765], [8.8, 3.84, 20.576], [7.746, -0.142, 23.234], [7.235, 8.848, 20.677], [4.03, 3.926, 23.857], [4.206, 6.454, 17.133], [2.588, 6.796, 18.4], [1.093, 5.044, 16.884], [4.368, 9.226, 19.678], [3.187, 2.003, 24.026], [6.768, 5.027, 20.711], [2.515, 3.727, 18.862], [6.241, 5.531, 17.295], [5.259, 5.755, 24.139], [2.44, 0.134, 22.434], [1.394, 5.452, 22.594], [9.126, 9.442, 17.156], [1.884, 9.026, 20.569], [5.719, 3.281, 24.643], [1.194, 1.382, 20.602], [8.991, 7.382, 20.368], [5.073, 5.907, 15.067], [6.16, 8.398, 18.986], [6.548, 1.796, 23.724], [6.59, 5.018, 18.934], [3.489, 7.963, 15.854], [7.882, 3.997, 18.699], [6.338, 0.784, 13.479], [1.152, 5.278, 18.726], [7.591, 1.996, 16.642], [7.185, -0.418, 17.81], [9.47, 9.228, 19.218], [9.468, 4.042, 16.019], [2.984, 3.905, 14.363], [8.532, 7.748, 16.585], [0.38, 4.261, 13.717], [8.352, -0.247, 15.238], [6.217, 0.919, 17.053], [7.838, 6.7, 13.931], [0.958, 0.964, 16.945], [5.473, 3.224, 13.177], [7.045, 4.325, 15.168], [10.232, 1.104, 18.176], [4.594, 9.033, 15.149], [0.584, -0.648, 16.517], [5.118, 3.918, 19.039], [8.986, 5.643, 21.51], [7.555, 6.825, 19.112], [5.119, 2.505, 16.032], [8.221, 3.187, 15.474], [4.747, 4.031, 14.853], [8.024, 0.565, 13.819]]}, "run_times": ["melt and quench of 2 cells with the learned potential PET-MAD, 64 runs (172 atoms): 4,335 to 5,712 s each on 4 vCPUs (AMD EPYC).", "r²SCAN relaxation, 128 runs (172 atoms): 114 to 1,247 s each on 16 vCPUs (AMD EPYC, Intel Xeon).", "HSE06 single point, 4 runs (172 atoms): 740 to 2,369 s each on 16 vCPUs (AMD EPYC, Intel Xeon)."]}